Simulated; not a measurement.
{"formula": "V0.25Sc0.75B2", "space_group": "P6/mmm", "property": "random alloy", "of": {"alloy": "V1-xScxB2", "x": 0.75}, "method": {"name": "r²SCAN on a special quasirandom cell of 60 atoms, at 0 K and without the entropy of mixing", "program": "The DFT code, and icet 4.0 for the arrangement", "known_error": "We have no test on such alloys, and in our tests on eight alloys of two metals, the mixing energy missed the measured or fitted one by 17 meV per atom on average, and by 48 in Cu–Au."}, "notes": ["Neither end member was found to have moments, and the cell was calculated without spin.", "The distances are means over each shared site's 12 nearest atoms.", "The formation energy is relative to hcp Sc (ferromagnetic in r²SCAN, unlike the real metal; the moments lower that metal by about 40 meV per Sc atom), bcc V and α-rhombohedral B."], "structure": {"cell": {"a": 3.089, "c": 3.409}, "sites": [[{"V": 0.25, "Sc": 0.75}, "1a", 0, 0, 0], ["B", "2d", "1/3", "2/3", 0.5]], "relaxed_in": "r²SCAN", "starting_structure": "one between the relaxed VB2 and ScB2, both begun in the structure of VB2, which is a measured one from the Crystallography Open Database"}, "values": {"mixing_energy_meV_per_atom": -2.7, "interaction_parameter_eV_per_shared_site": -0.044, "formation_energy_eV_per_atom": -0.874, "density_g_per_cm3": 4.01, "volume_Å3_per_atom": 9.39, "volume_above_vegards_law_percent": -0.6, "mean_nearest_neighbour_distances_Å": {"V–B": 2.44, "Sc–B": 2.48}}, "ground_state": {"method": "r²SCAN", "program": "dft", "energy_above_hull_meV_per_atom": 20}, "notes_on_the_results": {"notes": ["Among measured and predicted phases the hull is of ScB2 (P6/mmm) and ScVB4 (P6/mmm), and lies 23 meV per atom below the end members in this structure, from which the mixing energy is taken.", "The mixing energy takes the end members on the cell's own k-points, and would be −2.6 meV per atom with them on their usual meshes. In our tests on small cells of metals, the k-points left errors of up to 4 meV per atom in the mixing energy.", "The structure is the supercell's average, in VB2's symmetry, and the atoms lie up to 0.09 Å from its sites. A learned potential took the relaxation's first steps, and DFT finished it."]}, "run_times": {"this_property": ["r²SCAN single point, 9 runs: from 3 s (3 atoms, 8×8×8 k-mesh, spin-polarised) to 17 s (3 atoms, 3,600 k-points) on 4 vCPUs, summing to 50 s.", "r²SCAN relaxation, 2 runs (3 atoms): 6 s (1,764 k-points, 6 steps) and 13 s (22×22×22 k-mesh, 5 steps) on 4 vCPUs (Intel Xeon).", "r²SCAN single point with band energies (3 atoms, 13×13×13 k-mesh, bands at 632 k-points): 5 s on 4 vCPUs (AMD EPYC).", "The learned potential PET-MAD, first guess at the structure, which DFT may not use (3 atoms): 12 s on 4 vCPUs (Intel Xeon).", "r²SCAN single point, 6 runs (3 atoms): from 4 s (448 k-points, spin-polarised) to 32 s (3,600 k-points) on 4 vCPUs (AMD EPYC), summing to 55 s.", "r²SCAN single point (60 atoms, 180 k-points): 2.0 min on 16 vCPUs (AMD EPYC).", "r²SCAN relaxation, 4 runs (3 atoms): from 5 s (9×9×9 k-mesh, 6 steps) to 15 s (8,379 k-points, 5 steps) on 4 vCPUs (AMD EPYC), summing to 32 s.", "r²SCAN relaxation (60 atoms, 80 k-points, 5 steps): 87 s on 16 vCPUs (AMD EPYC).", "r²SCAN single point with band energies (3 atoms, 1,617 k-points, bands at 500 k-points): 5 s on 4 vCPUs (AMD EPYC).", "The learned potential PET-MAD, relaxations of the shaken end members, with the choice of their supercell (60 atoms): 29 s on 4 vCPUs (Intel Xeon).", "icet and the learned potential PET-MAD, search for a special quasirandom structure, and its relaxation to start DFT from (60 atoms): 28 s on 4 vCPUs (AMD EPYC).", "Together these used 71 vCPU-minutes.", "Its runs, timed or not, include those on its pure end members."]}}